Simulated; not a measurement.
{"series": "W through monolayer 1H-WSe₂ with no defect, under biaxial tension", "what_changes": "the strain", "about": "These values are gathered from the members' own records, and the series may have further members that aren't given here. A pair of members is compared in the methods that have both. The methods disagree on it if two put it in opposite orders, each by more than any stated margin, and it's otherwise too close to tell if one is within that margin. Signs are counted likewise. A percentage is null where the mean size is within the margin. Agreement between methods doesn't show that they're right.", "quantities": [{"quantity": "the barrier for one neutral atom to pass through, from where it lands on the upper face (0 where it falls into the opening; a low one can hide a deep trap, as it leaves out the energy to get away), in eV", "methods_and_checks": ["Plane-wave PAW DFT in our DFT code, on a neutral, free-standing sheet. r²SCAN+rVV10 (in TaS₂ and NbS₂, rev-vdW-DF2) relaxed the minima and paths, which the learned potential PET-MAD-S 1.6 proposed, and the other functionals are single points at its structures. The barriers are unchecked, as we found no measured one for a metal's passage through a known opening. Against related measurements, mostly on supported sheets or bulk crystals, r²SCAN+rVV10 missed two of our marks. Taking a top under the free atom's energy plus 0.3 eV as passable, it gave 4 of 5 reported outcomes (3 of them inferred with DFT's help), but not the only one that was blocked, Au at bilayer silica. For K on graphene it gave a binding 46% (0.46 eV) stronger, and a height just over 7% lower, than those on graphite, against marks of 25% and 7%. It met our marks on 6 bond lengths in graphene's holes (1.2% off on average; 4 are EXAFS fits of N-doped carbon powders) and on adatoms' sites and magnetism (5 of 6 right, but not Co's site). The search can miss a lower path or minimum. A second one, with other random starts and twice the effort, moved 5 of 58 random cases' barriers by over 0.1 eV: one down by 0.4 eV (53%), and four up by 8 to 14%. Another learned potential led DFT to a barrier over 0.1 eV lower in 2 of 27 (by 4 to 5%), and to such a deeper minimum in 1 of 28 (by 7% of its binding). Cells about twice as large moved 10 barriers by 0.05 eV on average (1.5% of their mean, but 45% of the smallest), and their binding energies by up to 7%, though the cases that depend most on the k-mesh weren't among them. In 4 cases VASP, on the same structures, differed by up to 0.02 eV in the barrier (at most 8%) and up to 0.13 eV in the binding energy (29% of that one)."], "members": [{"member": "0%", "note": "A trap lies on the path, out of which the atom has to climb about 3.5 eV in r²SCAN+rVV10, more than the barrier from above. In r²SCAN+rVV10 the cell's moment is 6 μB at the upper landing and 2 at the top, so the barrier assumes that the spin changes freely on the way.", "r²SCAN+rVV10": 0.46, "HSE06+rVV10": 0.53, "rev-vdW-DF2": 0.01, "RPBE": 0.36}, {"member": "2%", "note": "A trap lies on the path, out of which the atom has to climb about 3.1 eV in r²SCAN+rVV10, more than the barrier from above. In r²SCAN+rVV10 the cell's moment is 6 μB at the upper landing and 4 at the top, so the barrier assumes that the spin changes freely on the way. The top is a crossing of two electronic states, and not a smooth saddle. Other functionals would put that crossing elsewhere, so their single points there are probably too low.", "r²SCAN+rVV10": 0.33, "HSE06+rVV10": 0.26, "rev-vdW-DF2": 0.13, "RPBE": 0.27}, {"member": "4%", "note": "A trap lies on the path, out of which the atom has to climb about 4.0 eV in r²SCAN+rVV10, more than the barrier from above. In r²SCAN+rVV10 the cell's moment is 6 μB at the upper landing and 4 at the top, so the barrier assumes that the spin changes freely on the way. The top is a crossing of two electronic states, and not a smooth saddle. Other functionals would put that crossing elsewhere, so their single points there are probably too low.", "r²SCAN+rVV10": 0.21, "HSE06+rVV10": 0.04, "rev-vdW-DF2": 0.08, "RPBE": 0.22}, {"member": "6%", "note": "A trap lies on the path, out of which the atom has to climb about 3.0 eV in r²SCAN+rVV10, more than the barrier from above.", "r²SCAN+rVV10": 1.35, "HSE06+rVV10": 1.34, "rev-vdW-DF2": 1.24, "RPBE": 1.21}], "agreement": {"margin": 0.1, "all methods": {"on_each_member's_sign": {"agree": 2, "disagree": 0, "too_close_to_tell": 2}, "on_each_pair's_order": {"agree": 3, "disagree": 1, "too_close_to_tell": 2}}, "HSE06+rVV10 against r²SCAN+rVV10": {"on_each_member's_sign": {"agree": 3, "disagree": 0, "too_close_to_tell": 1}, "on_each_pair's_order": {"agree": 6, "disagree": 0}, "mean_difference": -0.045, "mean_absolute_difference_as_percent_of_the_mean_size": 13.6, "mean_absolute_difference_in_changes_between_members_as_percent_of_their_mean_size": 22.0}, "rev-vdW-DF2 against r²SCAN+rVV10": {"on_each_member's_sign": {"agree": 2, "disagree": 0, "too_close_to_tell": 2}, "on_each_pair's_order": {"agree": 3, "disagree": 1, "too_close_to_tell": 2}, "mean_difference": -0.223, "mean_absolute_difference_as_percent_of_the_mean_size": 37.9, "mean_absolute_difference_in_changes_between_members_as_percent_of_their_mean_size": 30.7}, "RPBE against r²SCAN+rVV10": {"on_each_member's_sign": {"disagree": 0}, "on_each_pair's_order": {"disagree": 0, "too_close_to_tell": 2}, "mean_difference": -0.0725, "mean_absolute_difference_as_percent_of_the_mean_size": 13.2, "mean_absolute_difference_in_changes_between_members_as_percent_of_their_mean_size": 13.8}}}, {"quantity": "the atom's binding energy in the deepest minimum that was found at the opening with the sheet's atoms in their places, from the free atom (positive where it binds), in eV", "methods_and_checks": ["Plane-wave PAW DFT in our DFT code, on a neutral, free-standing sheet. r²SCAN+rVV10 (in TaS₂ and NbS₂, rev-vdW-DF2) relaxed the minima and paths, which the learned potential PET-MAD-S 1.6 proposed, and the other functionals are single points at its structures. The barriers are unchecked, as we found no measured one for a metal's passage through a known opening. Against related measurements, mostly on supported sheets or bulk crystals, r²SCAN+rVV10 missed two of our marks. Taking a top under the free atom's energy plus 0.3 eV as passable, it gave 4 of 5 reported outcomes (3 of them inferred with DFT's help), but not the only one that was blocked, Au at bilayer silica. For K on graphene it gave a binding 46% (0.46 eV) stronger, and a height just over 7% lower, than those on graphite, against marks of 25% and 7%. It met our marks on 6 bond lengths in graphene's holes (1.2% off on average; 4 are EXAFS fits of N-doped carbon powders) and on adatoms' sites and magnetism (5 of 6 right, but not Co's site). The search can miss a lower path or minimum. A second one, with other random starts and twice the effort, moved 5 of 58 random cases' barriers by over 0.1 eV: one down by 0.4 eV (53%), and four up by 8 to 14%. Another learned potential led DFT to a barrier over 0.1 eV lower in 2 of 27 (by 4 to 5%), and to such a deeper minimum in 1 of 28 (by 7% of its binding). Cells about twice as large moved 10 barriers by 0.05 eV on average (1.5% of their mean, but 45% of the smallest), and their binding energies by up to 7%, though the cases that depend most on the k-mesh weren't among them. In 4 cases VASP, on the same structures, differed by up to 0.02 eV in the barrier (at most 8%) and up to 0.13 eV in the binding energy (29% of that one)."], "members": [{"member": "0%", "note": "In r²SCAN+rVV10 a minimum with an atom of the sheet out of its place lies 1.44 eV deeper. In its deepest minimum the guest has opened a bond of the sheet, and pushed one W 1.5 Å from its site. That minimum still counts, as each atom keeps at least half of its bonds.", "r²SCAN+rVV10": 2.71, "HSE06+rVV10": 3.17, "rev-vdW-DF2": 3.07, "RPBE": 1.65}, {"member": "2%", "note": "In r²SCAN+rVV10 a minimum with an atom of the sheet out of its place lies 0.26 eV deeper. In its deepest minimum the guest has opened a bond of the sheet, and pushed one W 1.5 Å from its site. That minimum still counts, as each atom keeps at least half of its bonds. The top is a crossing of two electronic states, and not a smooth saddle. Other functionals would put that crossing elsewhere, so their single points there are probably too low.", "HSE06+rVV10": 4.54, "rev-vdW-DF2": 4.31, "RPBE": 2.92}, {"member": "4%", "note": "In its deepest minimum the guest has opened a bond of the sheet, and pushed one W 1.6 Å from its site. That minimum still counts, as each atom keeps at least half of its bonds. The top is a crossing of two electronic states, and not a smooth saddle. Other functionals would put that crossing elsewhere, so their single points there are probably too low.", "r²SCAN+rVV10": 5.13, "HSE06+rVV10": 5.73, "rev-vdW-DF2": 5.39, "RPBE": 4.04}, {"member": "6%", "note": "In its deepest minimum the guest has opened a bond of the sheet, and pushed one W 1.6 Å from its site. That minimum still counts, as each atom keeps at least half of its bonds.", "r²SCAN+rVV10": 6.12, "HSE06+rVV10": 6.81, "rev-vdW-DF2": 6.31, "RPBE": 4.98}]}]}